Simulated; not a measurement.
{"formula": "La2SnO5", "space_group": "Pnma", "property": "infrared spectrum", "method": {"name": "r²SCAN, from the harmonic vibrations at Γ and the Born charges", "program": "dft", "known_error": "In our tests of r²SCAN on 200 measured infrared and Raman lines of 41 crystals, half of the frequencies were within 1.6% and nine in ten within 7%, soft ones worst, but no intensity was compared with a measurement."}, "notes": ["By symmetry, the optical modes are 16Ag + 8B1g + 16B2g + 8B3g, seen in Raman spectra alone; 15B1u + 7B2u + 15B3u, seen in infrared spectra alone; and 8Au, seen in neither.", "Only a few kinds of bond are examined in naming a mode's motion, so it may also stretch others.", "The lines are at their harmonic, transverse frequencies. Stability away from Γ wasn't calculated. Intensities are areas, averaged over directions and for a mole of the formula as it's written. A relative one has the largest as 100, and is null where symmetry forbids the line. Brackets give the direction of the field that is absorbed. Only the main shares of the kinetic energy are given.", "The values leave out spin–orbit coupling.", "The remaining notes are on the crystal's structure and ground state.", "The gap in r²SCAN is typically 20 to 30% too narrow, by our tests."], "caution": "Some of these results are doubtful; see the notes after them.", "values": {"infrared_active_lines": 37, "strongest_line_cm-1": 291, "its_intensity_km_per_mol": 1040, "total_intensity_km_per_mol": 6894, "highest_polar_longitudinal_frequency_cm-1": 660, "lines": [{"frequency_cm-1": 53, "symmetry": "Ag", "relative_intensity": null, "raman_active": true, "kinetic_energy": "La 77%"}, {"frequency_cm-1": 57, "symmetry": "Au", "relative_intensity": null, "raman_active": false, "kinetic_energy": "La 76%"}, {"frequency_cm-1": 60, "symmetry": "Ag", "relative_intensity": null, "raman_active": true, "kinetic_energy": "La 94%"}, {"frequency_cm-1": 61, "symmetry": "B1u (∥ c)", "relative_intensity": 0, "raman_active": false, "kinetic_energy": "La 48%, Sn 36%, O 15%"}, {"frequency_cm-1": 65, "symmetry": "B3g", "relative_intensity": null, "raman_active": true, "kinetic_energy": "La 95%"}, {"frequency_cm-1": 67, "symmetry": "B1g", "relative_intensity": null, "raman_active": true, "kinetic_energy": "La 91%"}, {"frequency_cm-1": 68, "symmetry": "B2g", "relative_intensity": null, "raman_active": true, "kinetic_energy": "La 79%"}, {"frequency_cm-1": 70, "symmetry": "B3u (∥ a)", "relative_intensity": 0, "raman_active": false, "kinetic_energy": "La 96%"}, {"frequency_cm-1": 73, "symmetry": "Au", "relative_intensity": null, "raman_active": false, "kinetic_energy": "La 67%, Sn 23%"}, {"frequency_cm-1": 94, "symmetry": "Ag", "relative_intensity": null, "raman_active": true, "kinetic_energy": "La 49%, O 40%"}, {"frequency_cm-1": 95, "symmetry": "B1u (∥ c)", "relative_intensity": 0, "raman_active": false, "kinetic_energy": "La 60%, Sn 22%, O 18%"}, {"frequency_cm-1": 99, "symmetry": "B2u (∥ b)", "relative_intensity": 5, "raman_active": false, "kinetic_energy": "La 84%"}, {"frequency_cm-1": 106, "symmetry": "B2g", "relative_intensity": null, "raman_active": true, "kinetic_energy": "La 63%, Sn 22%, O 15%"}, {"frequency_cm-1": 107, "symmetry": "B3u (∥ a)", "relative_intensity": 0, "raman_active": false, "kinetic_energy": "La 52%, Sn 31%, O 17%"}, {"frequency_cm-1": 110, "symmetry": "B1u (∥ c)", "relative_intensity": 9, "raman_active": false, "kinetic_energy": "La 42%, O 41%, Sn 17%"}, {"frequency_cm-1": 113, "symmetry": "B3g", "relative_intensity": null, "raman_active": true, "kinetic_energy": "La 92%"}, {"frequency_cm-1": 116, "symmetry": "B1g", "relative_intensity": null, "raman_active": true, "kinetic_energy": "La 90%"}, {"frequency_cm-1": 117, "symmetry": "B3u (∥ a)", "relative_intensity": 10, "raman_active": false, "kinetic_energy": "La 45%, O 29%, Sn 26%"}, {"frequency_cm-1": 118, "symmetry": "B2u (∥ b)", "relative_intensity": 3, "raman_active": false, "kinetic_energy": "La 47%, Sn 46%"}, {"frequency_cm-1": 119, "symmetry": "Au", "relative_intensity": null, "raman_active": false, "kinetic_energy": "Sn 49%, La 45%"}, {"frequency_cm-1": 120, "symmetry": "B2g", "relative_intensity": null, "raman_active": true, "kinetic_energy": "Sn 48%, La 29%, O 24%"}, {"frequency_cm-1": 124, "symmetry": "B3u (∥ a)", "relative_intensity": 32, "raman_active": false, "kinetic_energy": "La 55%, O 31%"}, {"frequency_cm-1": 136, "symmetry": "B2g", "relative_intensity": null, "raman_active": true, "kinetic_energy": "La 67%, O 25%"}, {"frequency_cm-1": 136, "symmetry": "B3u (∥ a)", "relative_intensity": 3, "raman_active": false, "kinetic_energy": "La 44%, Sn 35%, O 21%"}, {"frequency_cm-1": 141, "symmetry": "Ag", "relative_intensity": null, "raman_active": true, "kinetic_energy": "Sn 47%, La 42%"}, {"frequency_cm-1": 150, "symmetry": "B1u (∥ c)", "relative_intensity": 18, "raman_active": false, "kinetic_energy": "La 63%, O 21%, Sn 16%"}, {"frequency_cm-1": 152, "symmetry": "B1g", "relative_intensity": null, "raman_active": true, "kinetic_energy": "Sn 82%"}, {"frequency_cm-1": 155, "symmetry": "B3g", "relative_intensity": null, "raman_active": true, "kinetic_energy": "Sn 90%"}, {"frequency_cm-1": 163, "symmetry": "Ag", "relative_intensity": null, "raman_active": true, "kinetic_energy": "Sn 63%, O 20%, La 17%"}, {"frequency_cm-1": 173, "symmetry": "B2g", "relative_intensity": null, "raman_active": true, "kinetic_energy": "Sn 38%, La 38%, O 23%"}, {"frequency_cm-1": 179, "symmetry": "Ag", "relative_intensity": null, "raman_active": true, "kinetic_energy": "La 73%, O 26%"}, {"frequency_cm-1": 186, "symmetry": "B1u (∥ c)", "relative_intensity": 6, "raman_active": false, "kinetic_energy": "O 57%, La 37%"}, {"frequency_cm-1": 199, "symmetry": "B2g", "relative_intensity": null, "raman_active": true, "kinetic_energy": "O 55%, La 38%"}, {"frequency_cm-1": 207, "symmetry": "B3u (∥ a)", "relative_intensity": 2, "raman_active": false, "kinetic_energy": "O 70%, La 25%"}, {"frequency_cm-1": 214, "symmetry": "Ag", "relative_intensity": null, "raman_active": true, "kinetic_energy": "O 72%, La 23%"}, {"frequency_cm-1": 225, "symmetry": "B1u (∥ c)", "relative_intensity": 0, "raman_active": false, "kinetic_energy": "La 55%, O 42%"}, {"frequency_cm-1": 231, "symmetry": "Au", "relative_intensity": null, "raman_active": false, "kinetic_energy": "O 95%"}, {"frequency_cm-1": 232, "symmetry": "B3g", "relative_intensity": null, "raman_active": true, "kinetic_energy": "O 94%"}, {"frequency_cm-1": 238, "symmetry": "B1g", "relative_intensity": null, "raman_active": true, "kinetic_energy": "O 88%"}, {"frequency_cm-1": 241, "symmetry": "B2u (∥ b)", "relative_intensity": 83, "raman_active": false, "kinetic_energy": "O 93%"}, {"frequency_cm-1": 243, "symmetry": "B2g", "relative_intensity": null, "raman_active": true, "kinetic_energy": "O 50%, La 41%"}, {"frequency_cm-1": 265, "symmetry": "Ag", "relative_intensity": null, "raman_active": true, "kinetic_energy": "O 57%, Sn 30%"}, {"frequency_cm-1": 272, "symmetry": "B2g", "relative_intensity": null, "raman_active": true, "kinetic_energy": "O 48%, La 28%, Sn 24%"}, {"frequency_cm-1": 276, "symmetry": "B1u (∥ c)", "relative_intensity": 16, "raman_active": false, "kinetic_energy": "O 63%, Sn 27%", "motion": "stretches Sn–O"}, {"frequency_cm-1": 277, "symmetry": "B3u (∥ a)", "relative_intensity": 20, "raman_active": false, "kinetic_energy": "O 80%, Sn 16%", "motion": "stretches Sn–O"}, {"frequency_cm-1": 277, "symmetry": "B2u (∥ b)", "relative_intensity": 56, "raman_active": false, "kinetic_energy": "O 95%"}, {"frequency_cm-1": 280, "symmetry": "B3g", "relative_intensity": null, "raman_active": true, "kinetic_energy": "O 94%"}, {"frequency_cm-1": 282, "symmetry": "B1g", "relative_intensity": null, "raman_active": true, "kinetic_energy": "O 98%"}, {"frequency_cm-1": 283, "symmetry": "Au", "relative_intensity": null, "raman_active": false, "kinetic_energy": "O 93%"}, {"frequency_cm-1": 290, "symmetry": "B2g", "relative_intensity": null, "raman_active": true, "kinetic_energy": "O 90%"}, {"frequency_cm-1": 291, "symmetry": "B1u (∥ c)", "relative_intensity": 100, "raman_active": false, "kinetic_energy": "O 83%"}, {"frequency_cm-1": 296, "symmetry": "Ag", "relative_intensity": null, "raman_active": true, "kinetic_energy": "O 94%"}, {"frequency_cm-1": 298, "symmetry": "B2u (∥ b)", "relative_intensity": 0, "raman_active": false, "kinetic_energy": "O 98%"}, {"frequency_cm-1": 301, "symmetry": "B1g", "relative_intensity": null, "raman_active": true, "kinetic_energy": "O 96%"}, {"frequency_cm-1": 309, "symmetry": "B3u (∥ a)", "relative_intensity": 58, "raman_active": false, "kinetic_energy": "O 65%, Sn 27%"}, {"frequency_cm-1": 309, "symmetry": "Au", "relative_intensity": null, "raman_active": false, "kinetic_energy": "O 99%"}, {"frequency_cm-1": 314, "symmetry": "B3g", "relative_intensity": null, "raman_active": true, "kinetic_energy": "O 97%"}, {"frequency_cm-1": 323, "symmetry": "B1u (∥ c)", "relative_intensity": 24, "raman_active": false, "kinetic_energy": "O 60%, Sn 35%"}, {"frequency_cm-1": 330, "symmetry": "B3u (∥ a)", "relative_intensity": 10, "raman_active": false, "kinetic_energy": "O 98%"}, {"frequency_cm-1": 340, "symmetry": "B1u (∥ c)", "relative_intensity": 8, "raman_active": false, "kinetic_energy": "O 99%"}, {"frequency_cm-1": 344, "symmetry": "B2u (∥ b)", "relative_intensity": 41, "raman_active": false, "kinetic_energy": "O 95%"}, {"frequency_cm-1": 344, "symmetry": "Au", "relative_intensity": null, "raman_active": false, "kinetic_energy": "O 95%"}, {"frequency_cm-1": 348, "symmetry": "Ag", "relative_intensity": null, "raman_active": true, "kinetic_energy": "O 94%"}, {"frequency_cm-1": 355, "symmetry": "B1g", "relative_intensity": null, "raman_active": true, "kinetic_energy": "O 98%"}, {"frequency_cm-1": 356, "symmetry": "B3g", "relative_intensity": null, "raman_active": true, "kinetic_energy": "O 98%"}, {"frequency_cm-1": 365, "symmetry": "B2g", "relative_intensity": null, "raman_active": true, "kinetic_energy": "O 96%"}, {"frequency_cm-1": 375, "symmetry": "B3u (∥ a)", "relative_intensity": 32, "raman_active": false, "kinetic_energy": "O 96%"}, {"frequency_cm-1": 389, "symmetry": "Ag", "relative_intensity": null, "raman_active": true, "kinetic_energy": "O 96%"}, {"frequency_cm-1": 402, "symmetry": "Ag", "relative_intensity": null, "raman_active": true, "kinetic_energy": "O 94%"}, {"frequency_cm-1": 407, "symmetry": "B3u (∥ a)", "relative_intensity": 5, "raman_active": false, "kinetic_energy": "O 95%"}, {"frequency_cm-1": 416, "symmetry": "B2g", "relative_intensity": null, "raman_active": true, "kinetic_energy": "O 92%", "motion": "stretches Sn–O"}, {"frequency_cm-1": 419, "symmetry": "B1u (∥ c)", "relative_intensity": 11, "raman_active": false, "kinetic_energy": "O 98%"}, {"frequency_cm-1": 451, "symmetry": "B3u (∥ a)", "relative_intensity": 34, "raman_active": false, "kinetic_energy": "O 96%", "motion": "stretches Sn–O"}, {"frequency_cm-1": 452, "symmetry": "Ag", "relative_intensity": null, "raman_active": true, "kinetic_energy": "O 96%", "motion": "stretches Sn–O"}, {"frequency_cm-1": 453, "symmetry": "B2g", "relative_intensity": null, "raman_active": true, "kinetic_energy": "O 94%", "motion": "stretches Sn–O"}, {"frequency_cm-1": 463, "symmetry": "B2g", "relative_intensity": null, "raman_active": true, "kinetic_energy": "O 97%"}, {"frequency_cm-1": 465, "symmetry": "B1u (∥ c)", "relative_intensity": 6, "raman_active": false, "kinetic_energy": "O 96%"}, {"frequency_cm-1": 480, "symmetry": "Ag", "relative_intensity": null, "raman_active": true, "kinetic_energy": "O 97%", "motion": "stretches Sn–O"}, {"frequency_cm-1": 500, "symmetry": "B3u (∥ a)", "relative_intensity": 2, "raman_active": false, "kinetic_energy": "O 96%"}, {"frequency_cm-1": 527, "symmetry": "B1u (∥ c)", "relative_intensity": 16, "raman_active": false, "kinetic_energy": "O 94%", "motion": "stretches Sn–O"}, {"frequency_cm-1": 561, "symmetry": "Ag", "relative_intensity": null, "raman_active": true, "kinetic_energy": "O 94%", "motion": "stretches Sn–O"}, {"frequency_cm-1": 565, "symmetry": "B2g", "relative_intensity": null, "raman_active": true, "kinetic_energy": "O 90%", "motion": "stretches Sn–O"}, {"frequency_cm-1": 571, "symmetry": "B1u (∥ c)", "relative_intensity": 3, "raman_active": false, "kinetic_energy": "O 98%", "motion": "stretches Sn–O"}, {"frequency_cm-1": 572, "symmetry": "B3u (∥ a)", "relative_intensity": 10, "raman_active": false, "kinetic_energy": "O 95%", "motion": "stretches Sn–O"}, {"frequency_cm-1": 588, "symmetry": "B2g", "relative_intensity": null, "raman_active": true, "kinetic_energy": "O 99%", "motion": "stretches Sn–O"}, {"frequency_cm-1": 591, "symmetry": "B2u (∥ b)", "relative_intensity": 40, "raman_active": false, "kinetic_energy": "O 92%", "motion": "stretches Sn–O"}, {"frequency_cm-1": 591, "symmetry": "Au", "relative_intensity": null, "raman_active": false, "kinetic_energy": "O 92%", "motion": "stretches Sn–O"}, {"frequency_cm-1": 601, "symmetry": "B1u (∥ c)", "relative_intensity": 0, "raman_active": false, "kinetic_energy": "O 96%", "motion": "stretches Sn–O"}, {"frequency_cm-1": 611, "symmetry": "B3u (∥ a)", "relative_intensity": 0, "raman_active": false, "kinetic_energy": "O 92%", "motion": "stretches Sn–O"}, {"frequency_cm-1": 620, "symmetry": "Ag", "relative_intensity": null, "raman_active": true, "kinetic_energy": "O 96%", "motion": "stretches Sn–O"}, {"frequency_cm-1": 622, "symmetry": "B2g", "relative_intensity": null, "raman_active": true, "kinetic_energy": "O 94%", "motion": "stretches Sn–O"}, {"frequency_cm-1": 700, "symmetry": "B1g", "relative_intensity": null, "raman_active": true, "kinetic_energy": "O 97%", "motion": "stretches Sn–O"}, {"frequency_cm-1": 700, "symmetry": "B3g", "relative_intensity": null, "raman_active": true, "kinetic_energy": "O 97%", "motion": "stretches Sn–O"}]}, "structure": {"cell": {"a": 7.729, "b": 3.896, "c": 16.436}, "sites": [["La", "4c", 0.1204, 0.25, 0.0824], ["La", "4c", 0.1321, 0.25, 0.7445], ["Sn", "4c", 0.1185, 0.25, 0.4286], ["O", "4c", 0.2828, 0.25, 0.3295], ["O", "4c", 0.3448, 0.25, 0.4959], ["O", "4c", 0.3914, 0.25, 0.6719], ["O", "4c", 0.4137, 0.25, 0.9662], ["O", "4c", 0.4122, 0.25, 0.15]], "relaxed_in": "r²SCAN", "starting_structure": "a calculated one from the Alexandria database"}, "ground_state": {"method": "r²SCAN", "program": "dft", "energy_above_hull_meV_per_atom": 54, "magnetic_order": "none"}, "notes_on_the_results": {"notes": ["The second strongest line, at 241 cm⁻¹, is 83% as strong as the strongest, so a small error could make them change places.", "The Born charges, as means over directions and each element's atoms, are 4.11 for La, 4.17 for Sn and −2.48 for O. A line's dipole needn't follow from the mean Born charges, since their principal values run from 3.35 to 4.81 for La and from −3.11 to −1.74 for O."]}, "run_times": {"this_property": ["r²SCAN DFPT Γ-point phonons, permittivity and Born charges with their ground state (32 atoms, 20 k-points, further k-points of its own for the field's response): 2.9 min on 16 vCPUs (AMD EPYC)."]}}